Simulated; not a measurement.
{"formula": "BaZnBe2F8", "space_group": "C2/m", "property": "relaxed structure and formation energy", "method": {"name": "r²SCAN", "program": "dft", "known_error": "On oxides and halides in our tests, it missed measured formation enthalpies by 0.07 eV per atom and volumes by 1% on average. Its competing phases and elements may have used any of our builds. Put on one zero, their energies agreed within 0.13 meV per atom in nine of ten, but about one magnetic run in fifty ended in another state."}, "notes": ["A learned potential took the relaxation's first steps, and DFT finished it. No distortion of lower symmetry was looked for, except any that an order of spins or orbitals brings, so the crystal may be unstable against one.", "The hull is built from a list of measured and predicted phases of these elements, in the same method. Most of those were relaxed by a learned potential and then loosely by DFT, which in a few left the potential's cell as it was.", "A label such as F1 counts that element's sites, in the structure's order.", "The formation energy is relative to bcc Ba, hcp Zn, hcp Be and F₂ molecules.", "Our list of phases has no other structure of this formula, so none was compared.", "The gap of a halide in r²SCAN is typically 25 to 35% too narrow, by our tests."], "values": {"formation_energy_eV_per_atom": -3.458, "energy_above_hull_meV_per_atom": 36, "cohesive_energy_eV_per_atom": 4.97, "band_gap_eV": 6.74, "gap_is_direct": false, "least_direct_gap_eV": 6.91, "density_g_per_cm3": 3.83, "volume_Å3_per_atom": 13.47, "magnetic_order": "none", "dimensions_of_bonding": 3, "is_polar": false, "nearest_neighbours_Å": {"Be–F": 1.51, "Zn–F": 1.94, "Ba–F": 2.66}, "neighbours": {"Ba": "10 F (4 at 2.66, 2 at 2.72 and 4 at 3.09 Å)", "Zn": "6 F (2 at 1.94 and 4 at 2.07 Å) [ZnF₆ octahedron, angles 83 to 97°]", "Be": "4 F (1 at 1.51, 2 at 1.56 and 1 at 1.57 Å) [BeF₄ tetrahedron, angles 106 to 116°]", "F1": "1 Be at 1.51 Å and 1 Zn at 1.94 Å", "F2": "1 Be at 1.57 Å and 3 Ba (1 at 2.72 and 2 at 3.09 Å)", "F3": "1 Be at 1.56 Å, 1 Zn at 2.07 Å and 1 Ba at 2.66 Å"}, "shortest_distances_of_other_pairs_Å": {"Zn–Be": 3.29, "Ba–Be": 3.53, "Ba–Zn": 3.82, "Be–Be": 3.95}, "lowest_mixture_of_other_formulas": [{"formula": "BaBeF4", "space_group": "Pnma", "share_of_atoms": 0.5, "formation_energy_eV_per_atom": -3.941, "structure_is_from": "the Materials Project"}, {"formula": "BeF2", "space_group": "P3_121", "share_of_atoms": 0.25, "formation_energy_eV_per_atom": -3.503, "structure_is_from": "the Materials Project"}, {"formula": "ZnF2", "space_group": "P4_2/mnm", "share_of_atoms": 0.25, "formation_energy_eV_per_atom": -2.591, "structure_is_from": "the Materials Project"}], "energy_above_that_mixture_meV_per_atom": 36}, "structure": {"cell": {"a": 8.045, "b": 5.289, "c": 7.637, "beta": 95.6}, "sites": [["Ba", "2a", 0, 0, 0], ["Zn", "2c", 0, 0, 0.5], ["Be", "4i", 0.3761, 0, 0.7107], ["F", "4i", 0.2405, 0, 0.5588], ["F", "4i", 0.3153, 0, 0.8998], ["F", "8j", 0.0138, 0.2587, 0.2992]], "relaxed_in": "r²SCAN", "before_relaxation": {"source": "a calculated one from the Alexandria database", "space_group": "C2/m", "cell": {"a": 8.256, "b": 5.366, "c": 7.755, "beta": 94.77}, "sites": [["Ba", "2a", 0, 0, 0], ["Zn", "2c", 0, 0, 0.5], ["Be", "4i", 0.3704, 0, 0.7138], ["F", "4i", 0.2354, 0, 0.5668], ["F", "4i", 0.3115, 0, 0.9029], ["F", "8j", 0.0219, 0.2591, 0.2983]]}}, "notes_on_the_results": {"notes": ["Through its 10 F, Ba shares edges with 6 Ba, 2 Zn and 4 Be, and corners with 2 Be. Through its 6 F, Zn shares edges with 2 Ba, and corners with 6 Be. Through its 4 F, Be shares edges with 2 Ba, and corners with 1 Ba and 3 Zn.", "No moments survive from a start with parallel spins.", "The band gap is indirect, from the zone-boundary point k = (0.5, 0.5, −0.5) to Γ. The least direct gap lies at Γ. Here k is in the reciprocal axes of the conventional cell."]}, "run_times": {"relaxation_and_ground_state": ["The learned potential PET-MAD, first guess at the structure, which DFT may not use (12 atoms): 14 s on 4 vCPUs (AMD EPYC).", "r²SCAN single point, 2 runs (12 atoms): 8 s (63 k-points, spin-polarised) and 12 s (256 k-points) on 4 vCPUs (AMD EPYC).", "r²SCAN relaxation (12 atoms, 63 k-points, 7 steps): 9 s on 4 vCPUs (AMD EPYC).", "r²SCAN single point with band energies (12 atoms, 63 k-points, bands at 125 k-points): 5 s on 16 vCPUs (AMD EPYC).", "r²SCAN single point with band energies (12 atoms, 63 k-points, bands at 37 k-points): 12 s on 4 vCPUs (Intel Xeon).", "Together these used 5.0 vCPU-minutes."]}}